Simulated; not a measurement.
{"formula": "AgAuO2", "space_group": "C2/m", "property": "spin–orbit splittings at the band edges", "method": {"name": "r²SCAN with spin–orbit coupling", "program": "dft", "known_error": "In our tests on 11 semiconductors with no atom heavier than tellurium, r²SCAN's split-off energies were typically 5% under the measured ones (in Carrier and Wei, arXiv:cond-mat/0403409), while its gaps are usually too narrow, and its spin splittings have had only one test against measurement (Sakano et al., arXiv:1205.3005)."}, "notes": ["The bands, and so the gap, were made self-consistent with spin–orbit coupling, with no atom moved.", "The crystal has an inversion, which with time reversal keeps every level twofold, so no band's spins are split.", "Coordinates of k are in the reciprocal axes of the conventional cell.", "The remaining notes are on the crystal's structure and ground state.", "r²SCAN+rVV10 puts Cu's and Ag's filled d levels too high, so such a compound's gap is typically 0.8 to 1.5 eV too narrow, and can close."], "caution": "Some of these results are doubtful; see the notes after them.", "values": {"r²SCAN_gap_without_the_coupling_eV": 0.28, "r²SCAN_gap_with_the_coupling_eV": 0.33, "valence_top_at": "near k = (0.01, 0.45, −0.5)", "conduction_bottom_at": "near k = (0.02, 0.31, −0.5)", "valence_spin_splitting_meV": 0, "valence_spin_splitting_coefficient_α_eV_Å": 0, "conduction_spin_splitting_meV": 0, "conduction_spin_splitting_coefficient_α_eV_Å": 0}, "structure": {"cell": {"a": 13.246, "b": 3.038, "c": 6.191, "beta": 113.37}, "sites": [["Ag", "4i", 0.1276, 0, 0.0125], ["Au", "4i", 0.3708, 0, 0.4835], ["O", "4i", 0.065, 0, 0.2887], ["O", "4i", 0.1955, 0, 0.7445]], "relaxed_in": "r²SCAN+rVV10", "starting_structure": "a calculated one from the Alexandria database"}, "ground_state": {"method": "r²SCAN+rVV10", "program": "dft", "energy_above_hull_meV_per_atom": 51, "magnetic_order": "none"}, "notes_on_the_results": {"notes": ["In so narrow a gap the coupling may have inverted the bands, which this calculation doesn't check.", "Without the coupling, neither edge is a threefold level that lies clear of the other bands, so no split-off energy is given.", "The remaining notes are on the crystal's structure and ground state.", "The crystal lies 51 meV per atom above another structure of this formula, one from the Materials Project in space group P2_1/c."]}, "run_times": {"this_property": ["r²SCAN single point, 2 runs (8 atoms): 6 s (80 k-points) and 17 s (405 k-points) on 4 vCPUs (Intel Xeon).", "r²SCAN single point with band energies (8 atoms, 200 k-points, bands at 298 k-points): 11 s on 16 vCPUs (Intel Xeon).", "r²SCAN single point with band energies, 2 runs (8 atoms, 200 k-points): 13 s (bands at 31 k-points) and 13 s (bands at 15 k-points) on 4 vCPUs (Intel Xeon).", "r²SCAN+SOC single point with band energies (8 atoms, 135 k-points, with a search for the band edges over many further k-points): 9 s on 16 vCPUs (AMD EPYC).", "Together these used 8.6 vCPU-minutes."]}}